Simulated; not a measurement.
{"material": "amorphous SiO₂/largely crystalline HfO₂ with an oxide layer of 50% Ce and 50% In", "family": "dipole layers between amorphous silica and largely crystalline hafnia", "design": {"dopant": "Ce", "codopant": "In", "share": 50}, "added_cations_1e14_per_cm2": {"Ce": 3.63, "In": 3.63}, "method": "Learned potentials made this structure. NEP89 quenched the two films, and PET-MAD relaxed them, and then, with every mass set to 25 u, melted the middle of the stack at 5000 K, held it at 3200 K for 4.5 ps, cooled it to 1400 K in 9 ps and then to 100 K, and relaxed it. r²SCAN at 500 eV (PAW, Γ point, dipole correction) then relaxed it for up to 12 steps, towards 0.12 eV/Å. Atoms tagged 0 stayed where the potentials put them, and those tagged 2 moved as one body. The undoped stacks' and crystalline oxides' values were calculated beforehand in the DFT code, with the same PAW files. A threshold shift is the vacuum step of a blank, which is the same stack with a layer of HfO₂, less this stack's.", "check_against_measurements": "This method missed its check: for six elements, differences between mean shifts were 0.32 V off, where 0.25 was allowed and predicting no change gives 0.44. That supports a large change's direction, and not its size. The other quantities are unchecked. No measured shift was compared for Ce. No measured shift was compared for In.", "limits": "There is no silicon channel, gate metal or fixed charge, and the layer was put at the interface by hand. The potentials have no explicit long-range electrostatics. PET-MAD's energies favour large dipoles more than r²SCAN's do, so it probably exaggerates differences between layers. The slab's free faces can set its gap. The melt's height is fixed by an assumed volume for each oxide, which the added thickness mostly repeats.", "note": "This is one small glass. Its step scatters from glass to glass by 0.6 to 1.2 V, depending on the layer, so only the mean of many is a prediction. A state's shares are as the DFT code divides it among the atoms, and another division would give other shares.", "zero_of_the_shifts": "The blank only adds HfO₂ to HfO₂, which should shift nothing, yet its vacuum step lies 0.26 ± 0.05 V from that of the stack with no layer, for an unknown cause. So the zero of these shifts is unsure by about that much, and those from the blank were mostly more negative than the measured ones.", "threshold_shift_of_all_cells_V": {"mean": -0.339, "standard_error": 0.061, "cells": 121, "mean_from_the_stack_with_no_layer": -0.083}, "r2SCAN": {"vacuum_step_hafnia_less_silica_eV": -2.197, "slab_gap_eV": 1.466, "highest_filled_state_shares": {"Si": 0.0, "O": 0.93, "Hf": 0.06, "Ce": 0.0, "In": 0.0}, "lowest_empty_state_shares": {"Si": 0.0, "O": 0.04, "Hf": 0.0, "Ce": 0.95, "In": 0.0}, "threshold_shift_V": 0.503, "largest_force_left_eV_per_angstrom": 0.112, "dopants": {"Ce": {"effective_coordination_number": 4.54, "oxygen_bond_angstrom": 2.209, "share_of_its_oxygens_on_Si": 0.35, "share_of_its_oxygens_on_Hf": 0.55}, "In": {"effective_coordination_number": 4.51, "oxygen_bond_angstrom": 2.104, "share_of_its_oxygens_on_Si": 0.5, "share_of_its_oxygens_on_Hf": 0.39}}, "Si_O_Si_bridges": 39, "oxygens_on_one_Si": 18, "O_O_bonds": 0}, "structure_from_the_learned_potentials": {"cell_angstrom": [10.5, 10.5, 29.0], "elements": "Si O O O O O Si O O O O O Si Si O Si O O O Si O O O Si O Si Si Si O O Si Si O Si Si Si O O O Si Si O Si O O Si O O O O O Si O Si O O O O Si O Si O Si O O O O O O O O O O O O O O O Hf Hf O O O O O Hf Hf Hf Hf O O O O O O O Hf O Hf Hf O Hf O Hf Hf O O O O O Hf O O O O O O Hf O O O Hf O O Hf Hf O Hf O O Hf O Hf Hf O Hf O O O O O O Hf Hf Ce O O Ce Ce In O In O O O O O O O O O O Ce O In In", "tags": "1101111100111111100001001000011101100010000010000010101010100010111001111112221212212121112122112122222122211121121221121211111222122122111222111111111111111111111111", "positions_angstrom": [[5.673, 1.415, 17.928], [9.592, 9.257, 13.476], [5.498, 1.942, 7.587], [1.778, 9.884, 13.163], [6.471, 1.907, 12.536], [7.009, 10.106, 11.107], [2.395, 6.472, 9.26], [8.192, 1.114, 15.342], [8.62, 5.064, 6.487], [3.021, 6.167, 7.793], [1.986, 1.348, 11.166], [10.218, 1.73, 9.998], [6.808, 8.568, 10.621], [6.103, 0.416, 12.147], [3.792, 2.821, 12.403], [6.296, 7.628, 15.847], [4.847, 5.536, 12.306], [2.45, 4.68, 5.584], [6.457, 4.384, 7.816], [3.416, 8.642, 6.048], [3.221, 0.674, 7.227], [8.337, 5.819, 9.004], [1.993, 8.897, 6.844], [6.089, 3.212, 6.764], [6.388, 7.452, 14.255], [8.752, 9.887, 7.109], [2.376, 6.126, 6.278], [6.188, 8.374, 7.599], [5.011, 3.895, 5.761], [3.276, 7.545, 12.526], [4.384, 6.896, 11.547], [3.543, 1.683, 11.286], [9.232, 0.253, 5.809], [8.563, 6.17, 10.584], [0.868, 5.069, 11.464], [0.744, 7.982, 7.37], [3.233, 3.182, 7.579], [9.786, 8.64, 7.281], [1.186, 7.547, 8.908], [7.53, 5.58, 7.603], [8.826, 3.444, 6.388], [0.48, 1.343, 7.427], [0.002, 1.269, 5.867], [3.533, 9.895, 5.018], [3.73, 6.936, 10.072], [3.462, 3.5, 5.98], [7.404, 2.807, 5.917], [4.726, 8.61, 6.981], [8.807, 0.345, 8.428], [3.287, 2.171, 5.073], [8.194, 7.777, 10.704], [3.953, 1.818, 8.128], [1.555, 5.643, 16.808], [2.821, 0.724, 5.62], [1.812, 5.228, 10.116], [9.991, 2.781, 5.46], [6.07, 10.143, 13.614], [9.069, 2.975, 7.93], [0.279, 10.349, 13.516], [6.768, 6.92, 7.181], [9.789, 1.638, 8.487], [0.836, 6.633, 6.44], [0.5, 1.944, 11.378], [7.237, 9.408, 6.935], [4.012, 1.784, 9.726], [4.952, 8.469, 16.291], [0.453, 3.515, 11.633], [3.229, 7.18, 5.367], [1.272, 0.677, 5.106], [7.593, 5.322, 11.526], [6.532, 6.329, 16.761], [6.147, 8.599, 9.168], [0.879, 1.616, 19.969], [8.755, 5.253, 20.353], [6.028, 4.112, 14.556], [10.007, 5.462, 23.933], [1.95, 5.467, 23.972], [7.518, 3.719, 22.164], [3.017, 6.992, 16.589], [0.802, 0.212, 23.553], [3.769, 0.463, 14.966], [10.044, 3.711, 21.976], [1.951, 8.961, 23.973], [7.65, 4.013, 17.344], [4.751, 5.473, 23.914], [9.837, 0.405, 19.929], [3.382, 8.966, 22.438], [0.522, 3.915, 19.993], [2.17, 3.604, 16.838], [3.711, 9.296, 20.154], [4.753, 1.973, 23.916], [3.256, 3.3, 15.139], [10.044, 7.213, 21.976], [4.793, 7.218, 21.956], [8.622, 2.038, 20.31], [2.628, 9.407, 17.809], [8.635, 5.469, 22.46], [4.093, 5.876, 15.417], [8.634, 1.969, 22.46], [0.802, 7.214, 23.555], [7.52, 7.221, 22.165], [6.043, 0.221, 23.548], [4.752, 8.971, 23.912], [4.662, 9.215, 18.285], [0.803, 3.713, 23.555], [2.264, 0.213, 22.155], [4.792, 3.716, 21.96], [0.898, 5.854, 19.91], [6.019, 2.478, 19.114], [3.63, 5.44, 20.403], [6.044, 3.72, 23.548], [6.321, 8.177, 19.139], [8.799, 9.006, 20.259], [7.192, 5.471, 23.977], [3.477, 1.908, 20.377], [2.266, 3.716, 22.158], [10.007, 8.97, 23.932], [8.001, 8.935, 18.258], [7.587, 8.625, 16.234], [1.953, 1.963, 23.972], [4.035, 7.158, 18.376], [6.044, 7.221, 23.545], [6.067, 4.975, 19.572], [0.24, 3.6, 15.894], [5.178, 6.674, 19.938], [7.82, 3.776, 19.382], [2.2, 3.686, 18.936], [3.383, 1.966, 22.441], [7.194, 1.972, 23.982], [7.516, 0.223, 22.166], [4.202, 3.648, 19.647], [7.191, 8.972, 23.978], [3.382, 5.468, 22.44], [2.468, 0.323, 19.483], [2.263, 7.216, 22.153], [8.634, 8.972, 22.459], [9.404, 7.435, 18.181], [0.869, 9.387, 19.823], [9.224, 0.057, 18.035], [4.791, 0.219, 21.959], [10.011, 1.963, 23.929], [10.042, 0.21, 21.973], [10.457, 7.545, 19.907], [5.818, 4.457, 16.513], [9.686, 1.806, 16.471], [8.636, 5.599, 14.854], [5.675, 7.899, 11.573], [3.708, 9.13, 13.731], [9.564, 5.424, 16.528], [3.346, 4.787, 13.608], [10.079, 5.981, 11.105], [7.933, 9.752, 14.458], [10.332, 1.127, 12.594], [4.191, 4.099, 17.628], [6.449, 10.473, 18.03], [4.446, 0.37, 11.845], [0.354, 0.391, 15.092], [5.772, 2.199, 16.513], [1.609, 5.446, 12.83], [2.345, 8.383, 15.359], [9.81, 3.651, 18.472], [1.554, 1.644, 17.245], [5.086, 2.073, 14.286], [4.163, 0.799, 18.152], [6.902, 5.619, 13.361], [2.109, 10.452, 16.114]]}, "structure_after_r2SCAN": {"cell_angstrom": [10.5, 10.5, 29.0], "elements": "Si O O O O O Si O O O O O Si Si O Si O O O Si O O O Si O Si Si Si O O Si Si O Si Si Si O O O Si Si O Si O O Si O O O O O Si O Si O O O O Si O Si O Si O O O O O O O O O O O O O O O Hf Hf O O O O O Hf Hf Hf Hf O O O O O O O Hf O Hf Hf O Hf O Hf Hf O O O O O Hf O O O O O O Hf O O O Hf O O Hf Hf O Hf O O Hf O Hf Hf O Hf O O O O O O Hf Hf Ce O O Ce Ce In O In O O O O O O O O O O Ce O In In", "tags": "1101111100111111100001001000011101100010000010000010101010100010111001111112221212212121112122112122222122211121121221121211111222122122111222111111111111111111111111", "positions_angstrom": [[5.296, 1.728, 17.969], [9.306, 9.4, 13.447], [5.498, 1.942, 7.587], [1.487, 10.013, 13.14], [6.296, 2.021, 12.543], [6.839, 10.225, 11.125], [2.365, 6.49, 9.243], [7.842, 1.298, 15.3], [8.62, 5.064, 6.487], [3.021, 6.167, 7.793], [1.861, 1.543, 11.242], [10.167, 1.777, 10.002], [6.731, 8.682, 10.613], [5.912, 0.53, 12.15], [3.696, 2.98, 12.398], [5.959, 7.88, 15.884], [4.713, 5.69, 12.327], [2.45, 4.68, 5.584], [6.457, 4.384, 7.816], [3.416, 8.642, 6.048], [3.221, 0.674, 7.227], [8.275, 5.857, 9.032], [1.993, 8.897, 6.844], [6.089, 3.212, 6.764], [6.104, 7.668, 14.299], [8.752, 9.887, 7.109], [2.376, 6.126, 6.278], [6.188, 8.374, 7.599], [5.011, 3.895, 5.761], [3.172, 7.73, 12.479], [4.294, 7.045, 11.54], [3.421, 1.838, 11.279], [9.232, 0.253, 5.809], [8.485, 6.305, 10.585], [0.76, 5.19, 11.424], [0.744, 7.982, 7.37], [3.233, 3.182, 7.579], [9.786, 8.64, 7.281], [1.166, 7.56, 8.907], [7.53, 5.58, 7.603], [8.826, 3.444, 6.388], [0.48, 1.343, 7.427], [0.002, 1.269, 5.867], [3.533, 9.895, 5.018], [3.674, 7.006, 10.06], [3.462, 3.5, 5.98], [7.404, 2.807, 5.917], [4.726, 8.61, 6.981], [8.807, 0.345, 8.428], [3.287, 2.171, 5.073], [8.135, 7.922, 10.673], [3.953, 1.818, 8.128], [1.204, 5.915, 16.774], [2.821, 0.724, 5.62], [1.76, 5.261, 10.113], [9.991, 2.781, 5.46], [5.814, 10.287, 13.623], [9.069, 2.975, 7.93], [-0.003, 10.491, 13.492], [6.768, 6.92, 7.181], [9.789, 1.638, 8.487], [0.836, 6.633, 6.44], [0.355, 2.095, 11.398], [7.237, 9.408, 6.935], [3.934, 1.85, 9.734], [4.623, 8.748, 16.304], [0.253, 3.666, 11.628], [3.229, 7.18, 5.367], [1.272, 0.677, 5.106], [7.528, 5.519, 11.599], [6.145, 6.6, 16.827], [6.086, 8.66, 9.158], [0.476, 1.924, 19.927], [8.297, 5.635, 20.363], [5.721, 4.336, 14.554], [9.584, 5.803, 23.943], [1.526, 5.809, 23.982], [7.094, 4.061, 22.174], [2.687, 7.234, 16.582], [0.378, 0.554, 23.563], [3.492, 0.714, 14.903], [9.621, 4.053, 21.986], [1.528, 9.302, 23.982], [7.244, 4.36, 17.395], [4.328, 5.815, 23.924], [9.428, 0.733, 19.938], [2.959, 9.308, 22.448], [0.146, 4.191, 20.0], [1.819, 3.886, 16.803], [3.324, 9.606, 20.168], [4.33, 2.314, 23.926], [3.002, 3.544, 15.166], [9.62, 7.555, 21.986], [4.369, 7.56, 21.966], [8.237, 2.38, 20.319], [2.253, 9.744, 17.819], [8.212, 5.811, 22.47], [3.813, 6.134, 15.427], [8.211, 2.311, 22.47], [0.379, 7.556, 23.565], [7.097, 7.563, 22.175], [5.619, 0.563, 23.558], [4.328, 9.312, 23.922], [4.282, 9.532, 18.28], [0.38, 4.054, 23.565], [1.84, 0.555, 22.164], [4.368, 4.058, 21.97], [0.465, 6.149, 19.914], [5.622, 2.794, 19.154], [3.202, 5.766, 20.408], [5.621, 4.062, 23.557], [5.917, 8.48, 19.14], [8.384, 9.336, 20.272], [6.768, 5.813, 23.987], [3.054, 2.242, 20.387], [1.843, 4.058, 22.168], [9.584, 9.311, 23.942], [7.612, 9.24, 18.295], [7.252, 8.874, 16.273], [1.53, 2.304, 23.982], [3.623, 7.484, 18.382], [5.621, 7.562, 23.554], [5.635, 5.301, 19.607], [-0.166, 3.875, 15.952], [4.748, 7.002, 19.955], [7.397, 4.124, 19.422], [1.792, 3.988, 18.903], [2.96, 2.307, 22.45], [6.771, 2.314, 23.992], [7.093, 0.564, 22.176], [3.789, 3.976, 19.656], [6.768, 9.314, 23.988], [2.959, 5.81, 22.45], [2.084, 0.614, 19.508], [1.84, 7.558, 22.163], [8.211, 9.313, 22.469], [9.036, 7.755, 18.198], [0.463, 9.701, 19.85], [8.821, 0.382, 18.045], [4.367, 0.561, 21.969], [9.588, 2.305, 23.939], [9.619, 0.551, 21.983], [10.056, 7.85, 19.933], [5.412, 4.742, 16.494], [9.37, 2.0, 16.392], [8.278, 5.833, 14.953], [5.62, 7.987, 11.572], [3.435, 9.318, 13.72], [9.184, 5.683, 16.659], [3.201, 4.975, 13.613], [10.018, 6.146, 11.051], [7.665, 9.889, 14.462], [10.117, 1.295, 12.588], [3.803, 4.399, 17.637], [6.064, 10.783, 18.059], [4.261, 0.498, 11.851], [0.032, 0.534, 15.073], [5.438, 2.498, 16.551], [1.487, 5.6, 12.786], [2.053, 8.639, 15.375], [9.408, 4.015, 18.499], [1.18, 1.932, 17.156], [4.915, 2.251, 14.284], [3.778, 1.126, 18.166], [6.704, 5.837, 13.381], [1.839, 10.74, 16.072]]}, "run_times": ["melt and quench of 2 cells with the learned potential PET-MAD, 64 runs (166 atoms): 2,064 to 6,425 s each on 4 vCPUs (AMD EPYC, Intel Xeon).", "r²SCAN relaxation, 127 runs (166 atoms): 439 to 4,465 s each on 16 vCPUs (AMD EPYC, Intel Xeon).", "HSE06 single point, 4 runs (166 atoms): 802 to 1,595 s each on 16 vCPUs (AMD EPYC, Intel Xeon).", "r²SCAN relaxation, with no result as it passed its time limit: 21,604 s on 16 vCPUs (AMD EPYC)."]}